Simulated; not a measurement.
{"formula": "La2Pd3CuGa4", "space_group": "P-4m2", "property": "relaxed structure and formation energy", "method": {"name": "r²SCAN", "program": "dft", "known_error": "On alloys and other crystals with few anions or none in our tests, it missed measured formation enthalpies by 0.05 eV per atom and volumes by 1.5% on average. Its competing phases and elements may have used any of our builds. Put on one zero, their energies agreed within 0.13 meV per atom in nine of ten, but about one magnetic run in fifty ended in another state."}, "notes": ["A learned potential took the relaxation's first steps, and DFT finished it. No distortion of lower symmetry was looked for, except any that an order of spins or orbitals brings, so the crystal may be unstable against one.", "The hull is built from a list of measured and predicted phases of these elements, in the same method. Most of those were relaxed by a learned potential and then loosely by DFT, which in a few left the potential's cell as it was.", "In our tests the cohesive energies of 22 transition metals missed by 0.4 eV per atom on average, and a compound carries its elements' errors in proportion.", "The states at the Fermi level are averaged over about 0.1 eV.", "A label such as Pd1 counts that element's sites, in the structure's order.", "The formation energy is relative to double hcp La, fcc Pd (ferromagnetic in r²SCAN, unlike the real metal; the moments lower that metal by about 10 meV per Pd atom), fcc Cu and α-Ga.", "Our list of phases has no other structure of this formula, so none was compared."], "structure": {"cell": {"a": 4.4, "c": 10.001}, "sites": [["La", "2g", 0, 0.5, 0.2474], ["Pd", "1a", 0, 0, 0], ["Pd", "2g", 0, 0.5, 0.6296], ["Cu", "1b", 0.5, 0.5, 0], ["Ga", "1c", 0.5, 0.5, 0.5], ["Ga", "1d", 0, 0, 0.5], ["Ga", "2g", 0, 0.5, 0.8795]], "relaxed_in": "r²SCAN", "before_relaxation": {"source": "a calculated one from the Alexandria database", "space_group": "P-4m2", "cell": {"a": 4.442, "c": 10.042}, "sites": [["La", "2g", 0, 0.5, 0.2487], ["Pd", "1a", 0, 0, 0], ["Pd", "2g", 0, 0.5, 0.6304], ["Cu", "1b", 0.5, 0.5, 0], ["Ga", "1c", 0.5, 0.5, 0.5], ["Ga", "1d", 0, 0, 0.5], ["Ga", "2g", 0, 0.5, 0.8805]]}}, "values": {"formation_energy_eV_per_atom": -0.766, "energy_above_hull_meV_per_atom": 13, "cohesive_energy_eV_per_atom": 4.31, "band_gap_eV": 0.0, "states_at_fermi_level_per_eV_per_atom": 0.63, "unenhanced_sommerfeld_coefficient_mJ_per_K2_per_mol_of_atoms": 1.5, "density_g_per_cm3": 8.06, "volume_Å3_per_atom": 19.36, "magnetic_order": "none", "dimensions_of_bonding": 3, "is_polar": false, "nearest_neighbours_Å": {"Pd–Ga": 2.5, "Cu–Ga": 2.51, "La–Pd": 3.31}, "neighbours": {"La": "6 Pd (2 at 3.31 and 4 at 3.35 Å), 2 Cu at 3.31 Å and 8 Ga (4 at 3.35 and 4 at 3.36 Å)", "Pd1": "4 Ga at 2.51 Å, 4 Cu at 3.11 Å and 4 La at 3.31 Å", "Pd2": "5 Ga (1 at 2.50 and 4 at 2.55 Å) and 4 La at 3.35 Å", "Cu": "4 Ga at 2.51 Å, 4 Pd at 3.11 Å and 4 La at 3.31 Å", "Ga1 and Ga2": "4 Pd at 2.55 Å, 4 Ga at 3.11 Å and 4 La at 3.35 Å", "Ga3": "3 Pd (1 at 2.50 and 2 at 2.51 Å), 2 Cu at 2.51 Å and 4 La at 3.36 Å"}, "lowest_mixture_of_other_formulas": [{"formula": "La2Pd3Ga5", "space_group": "Ibam", "share_of_atoms": 0.5, "formation_energy_eV_per_atom": -0.854, "structure_is_from": "Alexandria"}, {"formula": "LaPd2Ga2", "space_group": "P4/nmm", "share_of_atoms": 0.202, "formation_energy_eV_per_atom": -0.87, "structure_is_from": "the Materials Project"}, {"formula": "La3Pd4Ga4", "space_group": "Immm", "share_of_atoms": 0.19, "formation_energy_eV_per_atom": -0.882, "structure_is_by_analogy": true}, {"formula": "LaCu13", "space_group": "Fm-3c", "share_of_atoms": 0.108, "formation_energy_eV_per_atom": -0.077, "structure_is_from": "the Materials Project"}], "energy_above_that_mixture_meV_per_atom": 13}, "notes_on_the_results": {"notes": ["No lower state came from starting with parallel or opposed spins."]}, "run_times": {"relaxation_and_ground_state": ["The learned potential PET-MAD, first guess at the structure, which DFT may not use (10 atoms): 15 s on 4 vCPUs (AMD EPYC).", "r²SCAN single point, 8 runs (10 atoms): from 13 s (192 k-points, light settings) to 39 s (192 k-points, spin-polarised, light settings) on 4 vCPUs (AMD EPYC), summing to 3.1 min.", "r²SCAN single point, 4 runs (20 atoms, spin-polarised, light settings): from 18 s (98 k-points) to 27 s (96 k-points) on 16 vCPUs (AMD EPYC), summing to 92 s.", "r²SCAN relaxation (10 atoms, 196 k-points, 5 steps): 29 s on 4 vCPUs (AMD EPYC).", "r²SCAN single point with band energies (10 atoms, 256 k-points, bands at 126 k-points): 14 s on 16 vCPUs (AMD EPYC).", "Together these used 44 vCPU-minutes."]}}